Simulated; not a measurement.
{"formula": "Zn4O(AsO4)2", "space_group": "P2_1/c", "property": "point defect", "of": {"defect": "interstitial Zn"}, "method": {"name": "HSE06 supercell at one k-point, with the atoms held where r²SCAN left them after a search in PBEsol, and corrected for its size", "program": "VASP 6.6.1, with our DFT code for the band gap and the permittivities, and pydefect 0.10.1 for the correction"}, "notes": ["Charges from +2 to 0 were calculated, in a supercell of 120 atoms whose images lie 10.4 Å apart. There, at one mean-value k-point, away from Γ, VASP relaxed six defect structures with PBEsol, and then, with r²SCAN, the best at each charge that the defect held. A relaxation stops, often at its first step in the second functional, once it is predicted to gain under 4 meV more in the first or 8 meV in the second, and that gain is counted. One that runs out of steps may have up to 50 meV left. The size correction (after Kumagai and Oba) uses a static permittivity of 8.8 to 14.5 by axis.", "Only its likeliest places were calculated, so a lower one may have been missed. Only the nearest neighbours are listed, so longer bonds may be left out.", "The remaining notes are on the crystal's structure and ground state.", "The gap of an oxide of Zn, Cd, In or tetravalent Sn in r²SCAN is often half the real one."], "caution": "Some of these results are doubtful; see the notes after them.", "values": {"host_band_gap_eV": 3.8, "stable_charges": null, "transition_levels": [{"charges": "+2/+1", "above_valence_band_eV": null, "below_conduction_band_eV": null}, {"charges": "+1/0", "above_valence_band_eV": null, "below_conduction_band_eV": null}]}, "structure": {"cell": {"a": 9.798, "b": 8.184, "c": 10.41, "beta": 120.9}, "sites": [["Zn", "4e", 0.0162, 0.1927, 0.0059], ["Zn", "4e", 0.295, 0.7428, 0.9578], ["Zn", "4e", 0.3457, 0.1816, 0.5226], ["Zn", "4e", 0.3986, 0.0207, 0.8453], ["As", "4e", 0.0013, 0.5166, 0.2146], ["As", "4e", 0.3431, 0.5048, 0.7348], ["O", "4e", 0.022, 0.0001, 0.1363], ["O", "4e", 0.055, 0.6572, 0.8867], ["O", "4e", 0.1053, 0.1709, 0.4043], ["O", "4e", 0.1931, 0.5725, 0.2838], ["O", "4e", 0.2604, 0.6631, 0.6154], ["O", "4e", 0.278, 0.1799, 0.1547], ["O", "4e", 0.3246, 0.5244, 0.8869], ["O", "4e", 0.4545, 0.0147, 0.6927], ["O", "4e", 0.4947, 0.1742, 0.0087]], "relaxed_in": "r²SCAN", "starting_structure": "a measured one from the Crystallography Open Database"}, "ground_state": {"method": "r²SCAN", "program": "our DFT code", "energy_above_hull_meV_per_atom": 0, "magnetic_order": "none"}, "notes_on_the_results": {"notes": ["VASP then ran HSE06 on two of the defect's structures and on the perfect cell, with the atoms held. Those are the states that were stable in r²SCAN or might become so, and the hybrid hasn't tested any other charge. The valence-band top is the perfect cell's highest level, moved by r²SCAN's step from its k-point to the true top, and the gap of 3.8 eV is HSE06's by our DFT code.", "As the Fermi level rises through the gap, the defect's charge seems to go from +2 to +1, then 0. (+2/+1) isn't settled: at a charge of +1, the study in r²SCAN, with self-interaction taken out, traps its electron, and the hybrid binds it less than that study does, and by under 0.6 eV if at all, on a structure from that study. (+1/0) isn't settled: at a charge of +1, the study in r²SCAN, with self-interaction taken out, traps its electron, and the hybrid binds it less than that study does, and by under 0.6 eV if at all, on a structure from that study. It isn't known whether the defect can turn negative.", "Counting from the valence-band top, the study from r²SCAN's energies, in the same gap, has (+2/+1) at 3.21 eV; (+1/0) not settled. That study's energy at a charge of +1 isn't plain r²SCAN's, whose self-interaction tends to spread a carrier. The trapped electron's energy is taken from its orbital, as calculated in the same structure without that carrier. Not all of that study's levels are settled.", "At a charge of +2, it has 4 O at 1.94 to 2.03 Å, and one Zn atom has moved 1.2 Å away from it.", "With self-interaction taken out, the study in r²SCAN traps an electron 0.59 eV from the conduction-band bottom, at a charge of +1. Methods can differ by half an eV or more on such a carrier, even on one structure.", "These further numbers aren't settled. A state at a charge of +1 isn't counted, since a carrier is bound less than in r²SCAN with its self-interaction taken out. If it is counted, then by HSE06's own states, at +2 and +1, (+2/+1) lies 0.01 eV inside the conduction band.", "HSE06 often makes so wide a gap too narrow, by a few tenths of an eV or, in the widest, by over 2 eV, so levels may lie further from one edge or both than is given, and one just inside the true gap may be missed.", "Another form of this crystal is 1 meV per atom lower, so this one may be unstable to a distortion that this supercell can't hold."], "on_the_method": {"known_error": "This sort of defect wasn't checked systematically, but donors' levels deeper than 0.1 eV were 0.3 eV from measured ones on average, and anion vacancies' 0.5 eV."}}, "run_times": {"this_property": ["Our DFT code, r²SCAN single point (60 atoms, 16 k-points): 12 s on 16 vCPUs (AMD EPYC).", "Our DFT code, HSE06 single point with band energies (60 atoms, 20 k-points, bands at 1 k-point): 49 min on 32 vCPUs (AMD EPYC).", "Our DFT code, r²SCAN single point with band energies (60 atoms, 36 k-points, bands at 4 k-points): 19 s on 16 vCPUs (AMD EPYC).", "Our DFT code, r²SCAN DFPT Γ-point phonons, permittivity and Born charges with their ground state (60 atoms, 24 k-points, further k-points of its own for the field's response): 12 min on 16 vCPUs (AMD EPYC).", "pydefect, finite-size charge corrections, 10 runs: 2 to 6 s each on 4 vCPUs, summing to 31 s.", "Its runs, timed or not, include those on the perfect crystal, and the semilocal search for the defect's structures."]}}